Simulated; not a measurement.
{"film": "amorphous In–Ga–Zn oxide (In:Ga:Zn = 1:3:2)", "defect": "one added H", "method": "Plane-wave PAW DFT in VASP 6.6.1, with the potentials In_d, Ga_d_GW, Zn, O and H, at 450 eV, in a periodic amorphous cell of about 72 metal atoms, made self-consistent at the one k-point (¼, ¼, ¼). Each run begins with a rough one in PBEsol, which in a charged cell gives a BRMIX warning, as it starts from neutral atoms. Every run is a single point at a structure that r²SCAN relaxed in our DFT code, in a cell that a learned potential had quenched. A defect's structure is a minimum from a search about one site. It needn't be the lowest there, nor its charge the stable one. The cell has one defect for about 100 O, and a uniform background cancels any charge. Its O are matched to the perfect film's by the least movement, which also names any vacant site, and a distance from the defect is from the nearest of that site and its H. r²SCAN and LAK are meta-GGAs, and HSE06 is a screened hybrid. A quadrupole coupling, as NMR sees it, is C_Q = eQV_zz/h, where V_zz is the largest principal value in size of the electric field gradient at the nucleus, with the atoms at rest and no spin. η is that tensor's asymmetry, from 0 to 1, and near 1 the sign of C_Q means little. Q is 2.85783 for ²H, −25.58 for ¹⁷O, 772 for ¹¹⁵In, 107 for ⁷¹Ga and 122 for ⁶⁷Zn, in mb (Pyykkö, Mol. Phys. 116, 1328, 2018), the last good to 8%. The cores are frozen, so their polarisation is left out. The atoms described are any H, any hydroxyl's O, the nearest metal to any H on metal and, where electrons are trapped, the nearby metal or pair of metals whose spheres gain most s electrons in r²SCAN. Beside an H, those must also match the metals that hold the electrons in our DFT code. If that leaves no O or no metal, the most changed one is added, which is that within 4 Å whose 1s level the defect moves most, up or down. In, Ga and Zn count as bonded to O within 2.65, 2.35 and 2.5 Å, and to H within 2.45, 2.2 and 2.25, and H to O within 1.3.", "film's_making": "The film is modelled by 8 cubic, periodic and stoichiometric cells of 168 atoms, with no surface and no hydrogen of their own. A learned potential cooled each from a melt, at 10 K/ps from 1,900 to 700 K, at no pressure. r²SCAN relaxed the cells to zero pressure, though a cube keeps a shear stress of about 1 GPa, and aged them: it put a vacancy (neutral, and +2) or a proton at each O, or a hydride beside each metal atom, relaxed, undid that and relaxed again, and kept any form that was over 0.04 eV lower with no O–O or metal–metal bond. A wider search can still find lower ones. A sputtered or ALD film isn't made so, and its structure may differ.", "known_errors": "Against PySCF's r²SCAN with all electrons in 11 small molecules, the gradients at In, Ga and Zn were on average 10 to 12% too small with the usual potentials, and 2 to 4% with semicore ones, which free the next s and p shells. With either they were about 4% too small at O, and 3% too large at H. In four cells of amorphous InGaZnO₄, semicore potentials raised In's by 10%, Ga's by 9% and Zn's by 4%. No value here is corrected for that. In five defects' cells with the usual potentials, a cutoff of 600 eV or four k-points moved an element's in r²SCAN by under 1% on average. No larger cell was tried, and no second code has repeated a film.", "lab_check": "Against seven measured couplings of Zn, Ga and O in crystalline oxides and hydroxides, r²SCAN's median miss was 20%, which misses our bar of 15%, LAK's 20% and HSE06's 18%. r²SCAN's were 20 to 26% too small at three Ga, 43% at the one Zn, and up to 17% too large at three O. With semicore potentials, which we tried afterwards, its median miss was 18%. We found none at In or H, or in a film.", "series": "Quadrupole couplings: added H atoms in amorphous In–Ga–Zn oxide (In:Ga:Zn = 1:3:2)", "cell": {"name": "cell 4, site 157", "atoms_with_no_defect": "In12 Ga36 Zn24 O96", "side_Å": 12.92, "film's_density_g/cm³": 5.48}, "charge": "+1", "hydrogen_is": "a hydroxyl", "atoms_within_4_Å_of_the_defect_or_described_below,_by_their_numbers_in_this_cell,_xyz_in_Å": "H 168: 0.00 0.00 0.00; O 99: 0.23 0.83 -0.44; Ga 34: 1.36 0.29 -1.86; Zn 63: -0.16 2.13 1.16; O 157: 2.38 -0.94 -0.91; O 81: -0.30 0.89 2.69; O 82: -2.37 -0.80 1.46; O 115: 1.89 -0.93 2.00; O 103: -2.40 -1.30 -1.38; O 165: 0.25 -0.69 -3.00; Ga 45: 3.17 -0.51 0.75; Zn 51: -2.10 2.14 -1.41; O 119: 0.58 -3.28 -0.11; O 76: -1.56 2.96 0.17; Zn 57: 0.88 -2.72 1.80; Ga 27: -1.60 -0.62 -2.92; Ga 29: -3.46 -0.58 -0.02; Ga 13: 1.99 -2.76 -1.15; Ga 47: -2.09 0.44 2.92; Ga 21: 1.35 0.28 3.36; O 118: -2.05 1.15 -3.05; O 75: -3.69 1.13 -0.57; O 111: 2.37 1.52 -2.76", "nuclei": [{"nucleus": "²H of atom 168", "is": "a hydroxyl's H", "neighbours_(and_how_many_O_each_metal_has)": "nearest O at 0.970 and 2.72 Å; its O has Ga at 1.89 Å (4 O), Zn at 2.10 Å (4 O)", "C_Q_MHz": {"r²SCAN": 0.291, "LAK": 0.291, "HSE06": 0.292}, "η": {"r²SCAN": 0.09, "LAK": 0.09, "HSE06": 0.09}}, {"nucleus": "¹⁷O of atom 99", "is": "a hydroxyl's O", "neighbours_(and_how_many_O_each_metal_has)": "Ga at 1.89 Å (4 O), Zn at 2.10 Å (4 O); H at 0.970 Å", "from_the_defect_Å": 0.97, "in_the_perfect_film": "Ga at 1.80 Å (4 O), Zn at 1.96 Å (4 O), Zn at 2.00 Å (4 O)", "moved_from_there_Å": 0.4, "in_the_perfect_film_in_r²SCAN": {"C_Q_MHz": 5.22, "η": 0.79}, "C_Q_MHz": {"r²SCAN": 6.88, "LAK": -6.96, "HSE06": 7.0}, "η": {"r²SCAN": 0.95, "LAK": 0.94, "HSE06": 0.93}}, {"nucleus": "⁷¹Ga of atom 34", "is": "the most changed metal within 4 Å", "neighbours": "O at 1.83, 1.86, 1.87 and 1.89 Å; nearest metal Ga at 3.09 Å", "from_the_defect_Å": 2.32, "in_the_perfect_film": "O at 1.80, 1.87, 1.87 and 1.89 Å; nearest metal Ga at 3.05 Å", "moved_from_there_Å": 0.17, "in_the_perfect_film_in_r²SCAN": {"C_Q_MHz": -11.9, "η": 0.86}, "C_Q_MHz": {"r²SCAN": -14.1, "LAK": -14.1, "HSE06": -14.6}, "η": {"r²SCAN": 0.95, "LAK": 0.96, "HSE06": 0.92}}], "other_atoms_within_4_Å": {"columns": "the atom (and its neighbours), its distance from the defect in Å, C_Q in MHz in the perfect film in r²SCAN, the same here in r²SCAN, LAK and HSE06, and η here in r²SCAN", "rows": ["Zn 63 (4 O) 2.44 18.0 26.8 27.2 27.2 0.50", "O 157 (Ga3) 2.72 5.91 5.72 5.31 5.93 0.17", "O 81 (Ga2Zn) 2.85 6.31 6.24 5.85 6.43 0.53", "O 82 (Ga3) 2.90 5.89 5.46 5.09 5.64 0.40", "O 115 (Ga2Zn) 2.90 6.44 6.28 5.82 6.47 0.27", "O 103 (Ga2Zn) 3.06 5.97 5.86 5.43 6.05 0.64", "O 165 (Ga3) 3.09 5.67 5.73 5.33 5.95 0.53", "Ga 45 (4 O) 3.29 -17.1 -18.4 -18.3 -19.2 0.06", "Zn 51 (4 O) 3.31 34.5 -38.6 -38.9 -40.4 0.66", "O 119 (InGaZn) 3.34 4.52 4.31 3.98 4.50 0.16", "O 76 (Zn3, was GaZn3) 3.35 -2.03 4.71 4.49 4.79 0.18", "Zn 57 (4 O) 3.38 7.4 -7.7 -7.7 -7.9 0.46", "Ga 27 (4 O) 3.38 7.1 7.3 7.3 7.6 0.72", "Ga 29 (4 O) 3.51 16.6 16.6 16.5 17.2 0.34", "Ga 13 (4 O) 3.59 -12.6 -12.8 -12.8 -13.3 0.74", "Ga 47 (4 O) 3.61 16.6 -17.8 -17.8 -18.5 0.82", "Ga 21 (4 O) 3.63 -9.1 -9.7 -9.6 -10.0 0.64", "O 118 (GaZn3) 3.85 -1.72 1.96 1.83 -2.11 0.99", "O 75 (Ga2Zn) 3.90 3.49 3.91 3.64 4.09 0.26", "O 111 (Ga2Zn) 3.94 5.35 5.58 5.22 5.80 0.65"]}, "run_times": ["r²SCAN ground state, with core levels and field gradients, in VASP, 2 runs (168 to 169 atoms): 605 to 820 s each on 16 vCPUs (AMD EPYC, Intel Xeon).", "LAK ground state, with core levels and field gradients, in VASP (169 atoms): 696 s on 16 vCPUs (AMD EPYC).", "HSE06 ground state, with core levels and field gradients, in VASP (169 atoms): 2,089 s on 16 vCPUs (Intel Xeon)."]}